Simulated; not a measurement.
{"formula": "TaCoNiRh", "space_group": "Pmmm", "property": "magnetocrystalline anisotropy and orbital moments", "method": {"name": "r²SCAN with spin–orbit coupling, in the projected form, by second variation, summed by tetrahedra", "program": "dft", "known_error": "On 20 ferromagnetic metals in our tests, given their measured structures and orders, it had the measured easy direction for 16 and the anisotropy constant within a factor of two for 10, but another order can reverse its sign. r²SCAN has no unique form for spins that can tilt. On 60 random magnets with small cells, in the DFT code but with smearing, older PAW data and coarser k-meshes, the spin–orbit part in its multicollinear form, which we trust less, differed from the projected form's by a median of 21%, and had the other sign for 6. In the projected form, second variation came within 10% of self-consistent runs for 56 of the 58 of those that had both."}, "notes": ["The anisotropy is for 0 K, and includes the dipolar energy. We haven't tested the orbital moments against measurements.", "The remaining notes are on the crystal's structure and ground state.", "r²SCAN puts the magnetic metals Cr, Fe and Co too low in energy beside many of their compounds, so one that has been made can seem unstable, most of all where that element is among its competing phases.", "r²SCAN can give a metal moments that are too large, or that the real one lacks, and can choose the wrong order."], "caution": "Some of these results are doubtful; see the notes after them.", "values": {"anisotropy_constant_MJ_per_m3": 0.0002, "anisotropy_energy_meV_per_magnetic_atom": 0.0001, "hard_axis": "b", "direction_is_clear_of_the_k_point_error": false, "spin_magnetisation_T": 0.19, "orbital_moments_μB": {"spins along c": {"Ta": -0.01, "Co": 0.057, "Ni": 0.011, "Rh": 0.011}, "spins along a": {"Ta": -0.008, "Co": 0.039, "Ni": 0.003, "Rh": 0.006}}}, "structure": {"cell": {"a": 3.662, "b": 3.723, "c": 3.771}, "sites": [["Ta", "1a", 0, 0, 0], ["Co", "1f", 0.5, 0.5, 0], ["Ni", "1g", 0, 0.5, 0.5], ["Rh", "1d", 0.5, 0, 0.5]], "relaxed_in": "r²SCAN", "starting_structure": "a calculated one from the Alexandria database"}, "ground_state": {"method": "r²SCAN", "program": "dft", "energy_above_hull_meV_per_atom": 12, "magnetic_order": "ferromagnetic"}, "notes_on_the_results": {"notes": ["Spin–orbit coupling is added to the collinear state by second variation. In r²SCAN the spin moments within atomic spheres are Ta −0.20, Co 1.01, Ni 0.19, Rh 0.12 μB.", "The easiest direction comes out as c. Spins along a cost 0.0001 meV per magnetic atom more, and along b, the hardest, 0.1164. The barrier between the first two is K = 0.0002 MJ/m³, to within about 0.0385 from the k-points and how they are summed. K is too near its error, so which direction is easier isn't settled.", "In meV per magnetic atom, the energy along a less that along c is made of −0.0092 from spin–orbit coupling in second variation with smearing, +0.0048 from removing the smearing and +0.0044 from the dipolar fields between the atoms (without a sample's shape). Half the change in each element's spin–orbit energy is Ta −0.0878, Co +0.0577, Ni −0.0237, Rh +0.1040. That splits what two elements cause together equally between them, and would add up to the first part if second order were exact. Here the shares add up to +0.0502, which is far from it, so they are at best a rough guide to which element causes the anisotropy.", "Orbital moments are means over a site's atoms, projected on orthogonalised (Löwdin) atomic orbitals, in second variation, and positive where parallel to the atom's spin.", "The anisotropy field 2|K|/M would be 0.0020 T and the hardness 0.07, but no field, magnetic hardness or energy product is given as a value, since K's sign isn't settled.", "The elements' parts nearly cancel, so second variation may be far off a self-consistent result.", "The dipolar part is summed over the spin density of the run without spin–orbit coupling. It leaves out each atom's field on itself, taking an atom to be all the points that lie nearest to it. With touching spheres as the atoms, it would be +0.0046 meV per magnetic atom, in place of +0.0044.", "In its projected form, r²SCAN sees the spin density only along the direction that is being tested, so a tilt of the spins away from that direction has no exchange field.", "By the DFT code's own check, second variation's spin–orbit part may be off even in sign, through terms of higher order in the coupling or too coarse a k-mesh.", "The finest k-mesh has 18,522 points. The directions' energies are summed on it by tetrahedra, which have no smearing but converge more slowly with the k-mesh. The density, the spin and orbital moments and the elements' shares have a Gaussian smearing of 0.1 eV. The PAW data and the cutoff, of 561 eV, are the defaults of the DFT code."]}, "run_times": {"this_property": ["r²SCAN single point (4 atoms, 686 k-points, spin-polarised): 32 s on 4 vCPUs (Intel Xeon).", "NumPy and SciPy, dipolar sum over the spin density: 2 s on 4 vCPUs (Intel Xeon).", "r²SCAN single point with force-theorem magnetic anisotropy, continued from the converged state, 2 runs (4 atoms, 686 k-points, spin-polarised): 4.8 min (5,488-point k-mesh for the non-self-consistent bands) and 11 min (18,522-point k-mesh for the non-self-consistent bands) on 4 vCPUs (Intel Xeon).", "Together these used 64 vCPU-minutes."]}}